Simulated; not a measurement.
{"property": "hyperfine couplings of a paramagnetic defect, as ESR and ENDOR would see them", "host": "zinc-blende InP", "formula": "InP", "defect": "Au on a site of In", "symbol": "Au_In", "charge": -1, "spin_S": "1/2", "method": "Every coupling is calculated by DFT, and not measured, in the plane-wave PAW program VASP 6.6.1 (a patched build), with the tensors as in Szász, Hornos, Marsman and Gali (Phys. Rev. B 88, 075202). Each is under its method's name: the screened hybrid HSE06; DD-PBE0, an unscreened hybrid with a share of 1/ε∞ = 0.103 of exact exchange (with ε∞ from r²SCAN in our DFT code); the meta-GGA r²SCAN; or the GGA PBEsol. With less exact exchange a trapped carrier tends to spread further. The cell has 216 sites, on r²SCAN's lattice from our DFT code, with one mean-value k-point, a cutoff of 400 eV and the PAW files Au, In and P_GW. The starting structure and the spin came from an earlier search over sites, shapes and spins, in r²SCAN and HSE06 in our DFT code. HSE06 relaxed it at that spin, aiming at forces under 0.05 eV/Å. Each method was then made self-consistent at that one structure and spin, from HSE06's orbitals. To show the one k-point's error, which is probably smaller in the hybrids, PBEsol was also run on a 2×2×2 Monkhorst–Pack mesh. The contact term includes VASP's perturbative term for the core's polarisation at Au, which VASP finds with a GGA's potential in every method. It leaves out the frozen core's polarisation at In and P. No quadrupole coupling is given for Au and In, as the field gradient there depends too much on the PAW file or on spin–orbit coupling. The calculation is scalar-relativistic, with no spin–orbit coupling, and so has no g shift and no orbital term. It has no vibrations either. Nuclear spins, moments and abundances are from EasySpin's table, after Stone (IAEA INDC(NDS)-0658 and 0650).", "lab_check": "For transition-metal guests' own nuclei, the method missed its check against 28 measured couplings: HSE06's median error in a coupling's size was 39%, with 8 within 30%. DD-PBE0's was 39%, r²SCAN's 51% and PBEsol's 48%. Even the 16 d³ and d⁵ ions of V to Fe, which have little orbital moment, were all too small in size in HSE06, by 30 to 57%. The 5 d⁷ and d⁸ ions of Co, Ni and Cu, whose orbital term is left out, were all too large, by 15 to 216%. For nuclei other than transition-metal guests' own, the method passed its check against 73 measured couplings of 45 centres: HSE06's median error in a coupling's size was 7%, with 65 within 30%. DD-PBE0's was 7%, r²SCAN's 10% and PBEsol's 19%. HSE06's median error in 16 measured quadrupole couplings' sizes was 8%, and 58 of 71 centres had the point group of their source's model. Signs weren't checked, and many of the measured values were read from abstracts or from others' tables. Another 8 measured centres have no finished calculation.", "known_error": "In tests in HSE06 on a few centres, the largest coupling of the atom with the most spin changed by up to 7% in a cell twice as large (5 centres, in SiC, AlN, Si₃N₄ and HfO₂), by up to 3% with a higher cutoff and finer grids (9 centres), and by under 1% when relaxed further (10). In the first two of those tests, weaker couplings changed by up to 11% and 6%. All of those were at the Γ point. For five more centres in smaller cells of InGaZnO₄, In₂O₃ and ZnO, three of them at a mean-value point, the higher cutoff and finer grids changed none by over 4%. In narrower gaps the spin reaches further, and the errors are larger: for Se⁺ in Si, in PBEsol, 512 sites on a mesh changed the nearest Si's coupling by about 20%, and a weaker one by over a factor of two. Each PAW file was tested on a few small radicals or free ions, against all-electron X2C in PySCF in the same functional, with the coupling's operator by our own code. Each isotope below has VASP's error in a for the worst test with s-like spin, and for the worst with pure p or d spin, whose a comes from polarisation alone, where there was such a test. Those errors are percentages of the all-electron HSE06 value, and a positive one lies on the side away from zero. With p or d spin, much of r²SCAN's and PBEsol's difference from HSE06 in a is this error in the core's treatment, so b and the atoms' spins compare the functionals more fairly. The field gradients weren't tested in that way. Quadrupole couplings of B, Zn, Ga, Ge and In may be somewhat off. Searching 47 defects again, with three times the random moves, found a state that was over 0.1 eV lower at 5 of their 154 stable charges (3%), all in oxides.", "definitions": "Couplings are for H = S·A·I, with the state's whole spin S, and include the sign of the isotope's magnetic moment. The isotropic part a is the contact term. The axial part b is half of the dipolar principal value of largest size, so an axial tensor has a + 2b along its axis and a − b across it. At g = 2, 28.0 MHz splits a line by 1 mT. Vzz is the electric field gradient's principal value of largest size, and η is |Vxx − Vyy|/|Vzz|. In the methods other than HSE06, b and Vzz are from the principal values whose axes lie nearest to HSE06's. An atom's spin is the net spin, in electrons, of all the space that is nearer to it than to any other atom, so a vacancy's is shared among its neighbours. The parts by angular momentum are those within its PAW sphere, which misses much of a diffuse orbital and can take in some of a neighbour's. Places are in Å from the defect's middle. They and the axes are in the Cartesian frame of the primitive cell below. A small v is a vacancy.", "notes": ["Spin lies in the d shell of Au. Except in high-spin d⁵ and octahedral d³, the missing orbital term can change its couplings by up to a factor of three, or even their sign."], "structure_in_HSE06": {"in_words": "One Au lies on a 4-fold site of In, with 4 P at 2.44 to 2.47 Å.", "atoms_as_element_x_y_z_spin": ["Au 0.00 0.00 0.00 0.22", "P 1.32 1.38 1.52 0.09", "P 1.33 -1.51 -1.39 0.09", "P -1.47 1.40 -1.39 0.02", "P -1.39 -1.43 1.45 0.28"]}, "spin_on_all_atoms_by_element": {"HSE06": {"Au": 0.22, "In": 0.09, "P": 0.69}, "DD-PBE0": {"Au": 0.2, "In": 0.1, "P": 0.7}, "r²SCAN": {"Au": 0.2, "In": 0.08, "P": 0.72}, "PBEsol": {"Au": 0.17, "In": 0.11, "P": 0.72}, "PBEsol on the mesh": {"Au": 0.17, "In": 0.11, "P": 0.72}}, "isotopes": {"¹⁹⁷Au": {"I": "3/2", "γ/2π_MHz/T": 0.741, "Q_barn": 0.547, "natural_abundance_percent": 100.0, "tests_on_radicals": {"with pure d spin": {"all_electron_a_in_HSE06_MHz": -179, "VASP's_error_percent": {"HSE06": -9, "PBEsol": 14}}, "with s-like spin": {"all_electron_a_in_HSE06_MHz": 2786, "VASP's_error_percent": {"HSE06": 5, "r²SCAN": 8, "PBEsol": 12}}, "VASP's_error_in_b_in_HSE06_percent": 25}}, "³¹P": {"I": "1/2", "γ/2π_MHz/T": 17.251, "natural_abundance_percent": 100.0, "tests_on_radicals": {"with s-like spin": {"all_electron_a_in_HSE06_MHz": 1159, "VASP's_error_percent": {"HSE06": 2, "r²SCAN": -4, "PBEsol": 3}}, "with pure p spin": {"all_electron_a_in_HSE06_MHz": 131, "VASP's_error_percent": {"HSE06": 14, "r²SCAN": -21, "PBEsol": 31}}, "VASP's_error_in_b_in_HSE06_percent": -1}}, "¹¹⁵In": {"I": "9/2", "γ/2π_MHz/T": 9.386, "Q_barn": 0.77, "natural_abundance_percent": 95.71, "tests_on_radicals": {"with s-like spin": {"all_electron_a_in_HSE06_MHz": 3007, "VASP's_error_percent": {"HSE06": -1, "r²SCAN": 1, "PBEsol": 4}}, "with pure p spin": {"all_electron_a_in_HSE06_MHz": -489, "VASP's_error_percent": {"HSE06": 8, "r²SCAN": 53, "PBEsol": 2}}, "VASP's_error_in_b_in_HSE06_percent": 2}}}, "about_the_shells": "No symmetry was imposed on the runs. The approximate point group has those of the crystal's operations that keep the nearby atoms within 0.07 Å (0.2 Å in a flexible network, if its bonds match), and the main spins and their couplings within 15%, in HSE06 or on a mesh if one was run. Spins and tensors are averaged over it, since the supercell and its k-point often have less symmetry than the defect. Where they split like nuclei by more than that, the group found is too low. A shell is the nuclei of one element that lie about as far from the defect's middle and whose principal values match within about 5% of the largest, by symmetry or by chance. Its values are their mean, and its place, neighbours and axis are those of one of them. Only the defect's own atoms, those with the most spin and the most strongly coupled are given, and none that lies nearly as close to the defect's image in the next cell. The values are for one frozen structure, whose spin can be gathered on fewer atoms than ESR finds. A real centre that hops or tunnels between like distortions shows their average, and one on another of the host's sites may differ.", "approximate_point_group": "Cs", "shells": [{"nucleus": "¹⁹⁷Au", "count": 1, "role": "the defect's own", "place_Å": "0.00 0.00 0.00", "from_the_nearest_atom_with_the_most_spin_Å": 2.47, "neighbours": "4 P at 2.44 to 2.47 Å", "spin_on_each_atom": {"HSE06": 0.221, "DD-PBE0": 0.203, "r²SCAN": 0.204, "PBEsol": 0.173, "PBEsol on the mesh": 0.174}, "spin_in_its_sphere_in_HSE06": {"s": -0.005, "p": 0.037, "d": 0.155}, "isotropic_a_MHz": {"HSE06": -56.4, "DD-PBE0": -39.9, "r²SCAN": -42.7, "PBEsol": -20.9, "PBEsol on the mesh": -22.7}, "core's_part_of_a_in_HSE06_MHz": -26.2, "axial_b_MHz": {"HSE06": 13.1, "PBEsol": 9.4, "PBEsol on the mesh": 6.47}, "principal_values_in_HSE06_MHz": [-75.0, -64.1, -30.3], "axis_of_b_in_HSE06": "0.67 0.52 -0.52"}, {"nucleus": "³¹P", "count": 1, "role": "the one with the most spin in HSE06", "place_Å": "-1.40 -1.43 1.45", "neighbours": "1 Au at 2.47 Å and 3 In at 2.54 to 2.57 Å", "spin_on_each_atom": {"HSE06": 0.284, "DD-PBE0": 0.249, "r²SCAN": 0.258, "PBEsol": 0.205, "PBEsol on the mesh": 0.173}, "spin_in_its_sphere_in_HSE06": {"s": 0.017, "p": 0.149}, "isotropic_a_MHz": {"HSE06": 313, "DD-PBE0": 258, "r²SCAN": 308, "PBEsol": 223, "PBEsol on the mesh": 184}, "axial_b_MHz": {"HSE06": 94.2, "DD-PBE0": 82.5, "r²SCAN": 82.5, "PBEsol": 67.2, "PBEsol on the mesh": 54.0}, "principal_values_in_HSE06_MHz": [501, 219, 218], "axis_of_b_in_HSE06": "0.67 0.53 -0.53"}, {"nucleus": "³¹P", "count": 2, "place_Å": "1.33 -1.51 -1.39", "from_the_nearest_atom_with_the_most_spin_Å": 3.94, "neighbours": "1 Au at 2.44 Å and 3 In at 2.52 to 2.55 Å", "spin_on_each_atom": {"HSE06": 0.089, "DD-PBE0": 0.087, "r²SCAN": 0.087, "PBEsol": 0.079, "PBEsol on the mesh": 0.083}, "spin_in_its_sphere_in_HSE06": {"s": 0.004, "p": 0.045, "d": 0.001}, "isotropic_a_MHz": {"HSE06": 70.6, "DD-PBE0": 60.8, "r²SCAN": 76.9, "PBEsol": 55.9, "PBEsol on the mesh": 59.9}, "axial_b_MHz": {"HSE06": 29.3, "DD-PBE0": 28.6, "r²SCAN": 27.9, "PBEsol": 25.6, "PBEsol on the mesh": 23.9}, "principal_values_in_HSE06_MHz": [129, 42.2, 40.3], "axis_of_b_in_HSE06": "0.80 -0.11 -0.59"}, {"nucleus": "¹¹⁵In", "count": 2, "place_Å": "2.82 2.87 0.07", "from_the_nearest_atom_with_the_most_spin_Å": 6.18, "neighbours": "4 P at 2.56 to 2.58 Å", "spin_on_each_atom": {"HSE06": 0.017, "DD-PBE0": 0.017, "r²SCAN": 0.016, "PBEsol": 0.017, "PBEsol on the mesh": 0.014}, "spin_in_its_sphere_in_HSE06": {"s": 0.003, "p": 0.013, "d": 0.005}, "isotropic_a_MHz": {"HSE06": 53.3, "DD-PBE0": 54.2, "r²SCAN": 54.8, "PBEsol": 60.0, "PBEsol on the mesh": 50.4}, "axial_b_MHz": {"HSE06": 9.68, "DD-PBE0": 9.25, "r²SCAN": 9.27, "PBEsol": 8.53, "PBEsol on the mesh": 6.83}, "principal_values_in_HSE06_MHz": [72.7, 44.7, 42.7], "axis_of_b_in_HSE06": "-0.50 -0.52 0.69"}, {"nucleus": "¹¹⁵In", "count": 1, "place_Å": "-0.04 -2.96 2.97", "from_the_nearest_atom_with_the_most_spin_Å": 2.54, "neighbours": "4 P at 2.54 to 2.57 Å", "spin_on_each_atom": {"HSE06": 0.002, "DD-PBE0": 0.002, "r²SCAN": 0.001, "PBEsol": 0.003, "PBEsol on the mesh": 0.003}, "spin_in_its_sphere_in_HSE06": {"s": -0.002, "p": -0.003, "d": 0.005}, "isotropic_a_MHz": {"HSE06": -52.6, "DD-PBE0": -44.4, "r²SCAN": -48.6, "PBEsol": -34.8, "PBEsol on the mesh": -29.2}, "axial_b_MHz": {"HSE06": -0.74, "DD-PBE0": -0.33, "r²SCAN": -0.98, "PBEsol": 0.25, "PBEsol on the mesh": 0.35}, "principal_values_in_HSE06_MHz": [-54.1, -51.9, -51.8], "axis_of_b_in_HSE06": "-0.20 -0.69 0.69"}, {"nucleus": "¹¹⁵In", "count": 1, "caution": "Some of these results are doubtful; see the notes after them.", "place_Å": "-0.10 2.90 -2.90", "from_the_nearest_atom_with_the_most_spin_Å": 6.28, "neighbours": "4 P at 2.53 to 2.57 Å", "spin_on_each_atom": {"HSE06": 0.008, "DD-PBE0": 0.007, "r²SCAN": 0.008, "PBEsol": 0.008, "PBEsol on the mesh": 0.006}, "spin_in_its_sphere_in_HSE06": {"s": 0.002, "p": 0.009, "d": 0.002}, "isotropic_a_MHz": {"HSE06": 40.7, "DD-PBE0": 37.4, "r²SCAN": 43.9, "PBEsol": 38.7, "PBEsol on the mesh": 21.2}, "axial_b_MHz": {"HSE06": 5.82, "DD-PBE0": 5.59, "r²SCAN": 6.12, "PBEsol": 5.39, "PBEsol on the mesh": 4.03}, "principal_values_in_HSE06_MHz": [52.4, 35.0, 34.9], "axis_of_b_in_HSE06": "0.63 0.55 -0.55", "notes_on_the_results": {"caution": ["Between the one k-point and the mesh, PBEsol differs by over a third in this shell's largest hyperfine coupling, so every method is rough there."]}}, {"nucleus": "³¹P", "count": 2, "place_Å": "-4.45 -1.49 4.43", "from_the_nearest_atom_with_the_most_spin_Å": 4.27, "neighbours": "4 In at 2.56 to 2.58 Å", "spin_on_each_atom": {"HSE06": 0.031, "DD-PBE0": 0.032, "r²SCAN": 0.033, "PBEsol": 0.034, "PBEsol on the mesh": 0.027}, "spin_in_its_sphere_in_HSE06": {"s": 0.002, "p": 0.018}, "isotropic_a_MHz": {"HSE06": 29.0, "DD-PBE0": 26.1, "r²SCAN": 35.1, "PBEsol": 26.8, "PBEsol on the mesh": 25.3}, "axial_b_MHz": {"DD-PBE0": 12.0, "r²SCAN": 12.0, "PBEsol": 12.4, "PBEsol on the mesh": 9.44}, "principal_values_in_HSE06_MHz": [52.1, 17.6, 17.2], "axis_of_b_in_HSE06": "0.68 0.36 -0.64"}, {"nucleus": "³¹P", "count": 2, "place_Å": "4.36 -1.50 -4.38", "from_the_nearest_atom_with_the_most_spin_Å": 8.2, "neighbours": "4 In at 2.56 to 2.58 Å", "spin_on_each_atom": {"HSE06": 0.022, "DD-PBE0": 0.024, "r²SCAN": 0.025, "PBEsol": 0.025, "PBEsol on the mesh": 0.021}, "spin_in_its_sphere_in_HSE06": {"s": 0.001, "p": 0.013}, "isotropic_a_MHz": {"HSE06": 22.0, "DD-PBE0": 20.5, "r²SCAN": 27.2, "PBEsol": 21.6, "PBEsol on the mesh": 20.7}, "axial_b_MHz": {"HSE06": 8.31, "DD-PBE0": 8.75, "r²SCAN": 8.77, "PBEsol": 8.98, "PBEsol on the mesh": 7.32}, "principal_values_in_HSE06_MHz": [38.6, 13.9, 13.5], "axis_of_b_in_HSE06": "0.69 -0.30 -0.66"}], "agreement_between_methods": {"about": "Each is against HSE06. The overlap is 1 − Σ|s − s′|/Σ(|s| + |s′|) over all atoms, and is 1 where their spins are the same. The counts and the mean are over the shells above that have a principal value of 5 MHz or more in HSE06, and the mean is of the changes' sizes, in the principal value whose axis lies nearest to that of HSE06's largest.", "DD-PBE0": {"overlap_of_the_atoms'_spins": 0.94, "shells_with_the_same_sign_of_a": "8 of 8", "same_strongest_shell": true, "mean_change_in_the_largest_principal_value_percent": 10}, "r²SCAN": {"overlap_of_the_atoms'_spins": 0.94, "shells_with_the_same_sign_of_a": "8 of 8", "same_strongest_shell": true, "mean_change_in_the_largest_principal_value_percent": 9}, "PBEsol": {"overlap_of_the_atoms'_spins": 0.85, "shells_with_the_same_sign_of_a": "8 of 8", "same_strongest_shell": true, "mean_change_in_the_largest_principal_value_percent": 19}}, "host_crystal": {"space_group": "F-43m", "primitive_cell_Å": ["2.9534 -2.9534 0.0000", "-2.9534 0.0000 -2.9533", "2.9534 2.9534 0.0000"], "supercell_matrix": [[-3, -6, -3], [-3, 0, 3], [-3, 0, -3]], "nearest_image_Å": 17.7}, "run_times": ["a rough start in PBEsol or PBEsol+U, an HSE06 relaxation, and the couplings in HSE06 and then in the three other methods, and in PBEsol on a mesh, in VASP (216 atoms): 28,392 s on 32 vCPUs (Intel Xeon)."]}